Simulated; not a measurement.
{"formula": "Y3ONSe2", "space_group": "C2/m", "property": "spin–orbit splittings at the band edges", "method": {"name": "r²SCAN with spin–orbit coupling", "program": "dft", "known_error": "In our tests on 11 semiconductors with no atom heavier than tellurium, r²SCAN's split-off energies were typically 5% under the measured ones (in Carrier and Wei, arXiv:cond-mat/0403409), while its gaps are usually too narrow, and its spin splittings have had only one test against measurement (Sakano et al., arXiv:1205.3005)."}, "notes": ["The bands, and so the gap, were made self-consistent with spin–orbit coupling, with no atom moved.", "The crystal has an inversion, which with time reversal keeps every level twofold, so no band's spins are split.", "Coordinates of k are in the reciprocal axes of the conventional cell.", "The remaining notes are on the crystal's structure and ground state.", "The gap in r²SCAN is typically 20 to 30% too narrow, by our tests."], "structure": {"cell": {"a": 15.497, "b": 3.902, "c": 9.721, "beta": 98.17}, "sites": [["Y", "4i", 0.0478, 0, 0.2573], ["Y", "4i", 0.1939, 0, 0.6751], ["Y", "4i", 0.393, 0, 0.0564], ["O", "4i", 0.4622, 0, 0.8627], ["N", "4i", 0.0948, 0, 0.8103], ["Se", "4i", 0.2145, 0, 0.1495], ["Se", "4i", 0.3695, 0, 0.5301]], "relaxed_in": "r²SCAN", "starting_structure": "a calculated one, made by putting other elements into a structure from the Materials Project or the Crystallography Open Database and relaxing it with the learned potential PET-OMat"}, "values": {"r²SCAN_gap_without_the_coupling_eV": 2.5, "r²SCAN_gap_with_the_coupling_eV": 2.47, "valence_top_at": "Γ", "conduction_bottom_at": "zone-boundary point k = (1, 0, 0)", "valence_spin_splitting_meV": 0, "valence_spin_splitting_coefficient_α_eV_Å": 0, "conduction_spin_splitting_meV": 0, "conduction_spin_splitting_coefficient_α_eV_Å": 0}, "ground_state": {"method": "r²SCAN", "program": "dft", "energy_above_hull_meV_per_atom": 2, "magnetic_order": "none"}, "notes_on_the_results": {"notes": ["Without the coupling, neither edge is a threefold level that lies clear of the other bands, so no split-off energy is given."]}, "run_times": {"this_property": ["r²SCAN+SOC single point with band energies (14 atoms, 36 k-points, with a search for the band edges over many further k-points): 21 s on 16 vCPUs (AMD EPYC)."]}}